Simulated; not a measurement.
{"formula": "Sc2RhIn", "space_group": "P4/mmm", "property": "optical response and colour of a metal", "method": {"name": "r²SCAN", "program": "dft", "known_error": "In our tests on 21 metals, its reflectance near 633 nm missed the measured one by 4 percentage points in the median, but by 19 to 28 in copper, TiN and AuAl₂, and in an earlier test by 38 in VN."}, "notes": ["The spectrum is that of independent particles, without local fields or spin–orbit coupling. The free electrons' damping isn't calculated, but taken as 0.1 eV. The transitions between bands are smeared by 0.1 eV, and their lifetimes, which would smooth peaks and dips, are left out.", "A reflectance is a flat surface's at normal incidence, and the colour is that of its mirror reflection in daylight. They and ε are means over polarisations. The film is free-standing and has that mean ε, and the sunlight is AM1.5G. The sphere is far smaller than the wavelength, and a value for a range is a mean over photon energy.", "The lowest plasmon is taken as the first energy at which ε₁ rises through zero with an ε₂ under 2, or under 5 if that zero is sharp. The strongest peak of energy loss can lie far higher. Over 8 eV ε₁ often grazes zero, so the plasmon can be many eV wide, and another zero could have counted. Its energy hasn't been tested against measurement."], "structure": {"cell": {"a": 3.208, "c": 7.611}, "sites": [["Sc", "2g", 0, 0, 0.2118], ["Rh", "1c", 0.5, 0.5, 0], ["In", "1d", 0.5, 0.5, 0.5]], "relaxed_in": "r²SCAN", "starting_structure": "a calculated one, made by putting other elements into a structure from the Materials Project or the Crystallography Open Database and relaxing it with the learned potential PET-OMat"}, "values": {"unscreened_plasma_energy_of_free_electrons_eV": 4.11, "least_unscreened_plasma_energy_over_polarisations_eV": 4.06, "polarisation_of_plasmon_and_onset": "none, as they are those of the mean ε", "lowest_plasmon_eV": 12.38, "interband_onset_eV": null, "reflectance_percent": {"450 nm": 43, "550 nm": 47, "633 nm": 50, "650 nm": 51}, "permittivity_at_633_nm": {"ε1": 0.32, "ε2": 16}, "interband_ε2": {"0.5 eV": 36, "0.75 eV": 25, "1 eV": 24, "1.25 eV": 28, "1.5 eV": 23, "2 eV": 15, "3 eV": 9.9, "5 eV": 12}, "colour_CIELAB": {"L*": 74, "a*": -1, "b*": 4, "C*": 5}, "sunlight_absorbed_by_an_opaque_piece_percent": 46, "daylight_through_a_10_nm_film_percent": 29, "width_of_hyperbolic_range_eV": 0.0, "absorption_of_a_small_sphere_in_water_um2_per_um3": {"400 to 700 nm": 17, "700 to 1350 nm": 5.9}, "mean_interband_ε2_from_800_to_2500_nm": 26}, "ground_state": {"method": "r²SCAN", "program": "dft", "energy_above_hull_meV_per_atom": 30, "magnetic_order": "none"}, "notes_on_the_results": {"notes": ["The free electrons' plasma energy is 4.11 eV (4.1 across c and 4.2 along c). The mean ε₁ first rises through zero at 0.96 eV, but with an ε₂ of 26 that is too damped to count as a plasmon. The lowest zero that is sharp, or has little loss, is the plasmon at 12.38 eV.", "Up to 8 eV, the mean ε₂ of the transitions between bands has a local peak of 17 at 4.4 eV. It is already over 1 at 0.3 eV, the lowest energy that is looked at, so no onset is given. A clear window, in which it stays under 1 just above the plasmon, is looked for only where the plasmon lies under 5 eV.", "At 633 nm, by axis, ε is 1.4 + 17i across c and −1.8 + 12i along c.", "Between 0.5 and 5 eV, a small sphere of it in water absorbs with its most prominent peak at 2.96 eV, where its cross-section for each volume is 24 μm² per μm³ and ε is 1.0 + 11i for the polarisation that absorbs most. By 5 eV that cross-section has risen further, to 42. The sphere's plasmon needs ε₁ near −3.5 and a small ε₂.", "From 0.84 eV to 1.43 eV, ε₁ is negative for one polarisation and positive for another, and that is the widest of several such stretches. But to count as hyperbolic it has to be larger in size than ε₂ in both, and no such range is 0.05 eV wide. Within that stretch it comes nearest at 1.04 eV, where ε is 11 + 25i across c and −14 + 28i along c."]}, "run_times": {"this_property": ["r²SCAN single point with independent-particle optics (4 atoms, 726 k-points, 363-point k-mesh for the optics, 67 bands, k·p interpolation between the k-points): 30 s on 4 vCPUs (AMD EPYC)."]}}